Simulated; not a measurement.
{"formula": "Zr2CoPt9", "space_group": "P4/mmm", "property": "orbital make-up of the electronic states", "method": {"name": "r²SCAN, with Löwdin's projections of the states", "program": "our DFT code", "known_error": "In our tests on 61 crystals, our DFT code and VASP agreed within 0.05 eV on a centre and 1 point on a share nine times in ten, but another choice of orbitals often changes a share by 10 to 60% of itself, and typically moves a centre by 0.1 eV, or by 0.3 for an early metal's d and 0.7 for a metal's p."}, "notes": ["Our DFT code projects the states on free atoms' orbitals, made orthogonal by Löwdin's method, and our own script averages over energy, so counts and shares are approximate.", "A shell's centre is the mean energy of the middle 80% of its filled states, over all its element's atoms, and its marks are the means around their 10% and 90% points. Its count includes its share of the bonds, so a formally empty shell has one too.", "Energies are from the Fermi level, and states are counted down to −12 eV, or −17 for Zr 4d. A shell may have gaps between its marks, so its centre is a mean and needn't be a level. Weight in a distant band can pull a mark far out, and the centre too.", "Densities of states are of both spins, and are converged to about 5%, except beside narrow peaks and in dips. Those at the Fermi level are averaged over about 0.1 eV, so beside a steep edge they take in its tail.", "The rest of the states lies in shells that aren't named, such as most elements' outer s, or in no orbital, as between the atoms. Most metals' empty p shells aren't projected on, so their neighbours' counts and shares take in part of that weight.", "These states are calculated without spin–orbit coupling, which would split Pt 5d.", "The remaining notes are on the crystal's structure and ground state.", "r²SCAN puts the magnetic metals Cr, Fe and Co too low in energy beside many of their compounds, so one that has been made can seem unstable, most of all where that element is among its competing phases.", "r²SCAN can give a metal moments that are too large, or that the real one lacks, and can choose the wrong order."], "structure": {"cell": {"a": 3.985, "c": 11.873}, "sites": [["Zr", "2g", 0, 0, 0.3262], ["Co", "1a", 0, 0, 0], ["Pt", "1c", 0.5, 0.5, 0], ["Pt", "2e", 0, 0.5, 0.5], ["Pt", "2h", 0.5, 0.5, 0.3307], ["Pt", "4i", 0, 0.5, 0.1605]], "relaxed_in": "r²SCAN", "starting_structure": "a calculated one from the Alexandria database"}, "values": {"filled_shells": {"Zr 4d": {"electrons_per_atom": 2.9, "centre_eV": -3.82, "lower_mark_eV": -6.4, "upper_mark_eV": -1.1}, "Co 3d": {"electrons_per_atom": 7.4, "centre_eV": -3.22, "lower_mark_eV": -5.4, "upper_mark_eV": -0.9}, "Pt 5d": {"electrons_per_atom": 9.0, "centre_eV": -3.59, "lower_mark_eV": -5.9, "upper_mark_eV": -1.2}}, "states_at_the_fermi_level_per_eV_per_atom": 0.59, "mean_states_per_eV_per_atom_in_ranges_from_the_fermi_level": {"−1.5 to 0 eV": 0.8, "−0.3 to 0 eV": 0.72, "0 to 0.3 eV": 0.38, "0 to 1.5 eV": 0.41}, "shares_at_the_fermi_level_percent": {"Pt 5d": 77, "Co 3d": 7, "Zr 4d": 6, "the rest": 10}, "states_at_the_fermi_level_per_eV_per_atom_of_its_element": {"Zr 4d": 0.2, "Co 3d": 0.49, "Pt 5d": 0.61}}, "ground_state": {"method": "r²SCAN", "program": "our DFT code", "energy_above_hull_meV_per_atom": 7, "magnetic_order": "antiferromagnetic"}, "notes_on_the_results": {"notes": ["Within 1.5 eV of the Fermi level the density of states, per eV and atom and averaged over about 0.1 eV, is highest (1.06) at the lower end of that range. Within 1.5 eV of the Fermi level it is lowest (0.075) at +1.00 eV."]}, "run_times": {"this_property": ["Our DFT code, r²SCAN single point with density of states, 2 runs (24 atoms, 867-point k-mesh for the density of states, spin-polarised): 98 s (588 k-points) and 3.3 min (243 k-points) on 16 vCPUs."]}}